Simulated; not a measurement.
{"formula": "BaCoTeO5", "space_group": "C2/c", "property": "electric field gradients and quadrupole couplings", "method": {"name": "r²SCAN+U (U = 2.3 eV on Co)", "program": "dft", "known_error": "In our tests on 74 crystals, none a known magnet or with a U, 83 quadrupole couplings lay typically 10% from the measured ones, but small ones can be far off, and in four salts with nearly degenerate d orbitals Fe's Mössbauer splittings were mostly 1.6 to 3 times too large."}, "notes": ["The gradients are for atoms at rest. Vzz is the tensor's principal value of largest size. A coupling is the size of eQVzz/h, for the isotope's tabulated quadrupole moment Q (Stone, IAEA, INDC(NDS)-0833, 2021). A site's number counts its element's sites in the structure's order.", "Spin–orbit coupling is left out, which can move the gradients at and beside Te. In our tests it moved some heavy elements' by next to nothing, and Bi's in Bi₂Se₃ by over half.", "The gradients are those of the magnetic state, whose order, uneven filling of the orbitals or slight distortion can give a site a gradient or an asymmetry that the structure's symmetry forbids. Where it makes a site's atoms differ, the largest is given. An NQR line leaves out the hyperfine field of that order, which would split it.", "The remaining notes are on the crystal's structure and ground state.", "In our tests on oxides, the gap in r²SCAN with a U missed measured ones by 0.5 eV on average, and was about as often too wide as too narrow.", "r²SCAN+U can choose the wrong magnetic order, or give one to a crystal that really has none."], "caution": "The crystal's structure or ground state is in some doubt; see the notes after the results.", "values": {"sites": {"Ba": {"Vzz_1e21_V_per_m2": 21.7, "asymmetry": 0.25, "isotope": "137Ba", "quadrupole_coupling_size_MHz": 124, "highest_NQR_line_MHz": 62.6}, "Co": {"Vzz_1e21_V_per_m2": 3.95, "asymmetry": 0.09, "Vzz_axis": "at 77° to its shortest bond (to O)", "isotope": "59Co", "quadrupole_coupling_size_MHz": 40.1, "highest_NQR_line_MHz": 8.58}, "Te": {"Vzz_1e21_V_per_m2": 15.9, "asymmetry": 0.19}, "O1": {"Vzz_1e21_V_per_m2": 14.5, "asymmetry": 0.37, "isotope": "17O", "quadrupole_coupling_size_MHz": 8.97, "highest_NQR_line_MHz": 2.62}, "O2": {"Vzz_1e21_V_per_m2": 12.5, "asymmetry": 0.24, "isotope": "17O", "quadrupole_coupling_size_MHz": 7.75, "highest_NQR_line_MHz": 2.3}, "O3": {"Vzz_1e21_V_per_m2": 13.5, "asymmetry": 0.23, "isotope": "17O", "quadrupole_coupling_size_MHz": 8.38, "highest_NQR_line_MHz": 2.49}}}, "structure": {"cell": {"a": 6.959, "b": 9.649, "c": 7.454, "beta": 112.23}, "sites": [["Ba", "4e", 0, 0.3367, 0.25], ["Co", "4e", 0, 0.6924, 0.25], ["Te", "4a", 0, 0, 0], ["O", "4e", 0, 0.0605, 0.25], ["O", "8f", 0.0912, 0.1843, 0.5873], ["O", "8f", 0.2154, 0.4389, 0.9225]], "relaxed_in": "r²SCAN+U (U = 2.3 eV on Co)", "starting_structure": "a calculated one from the Alexandria database"}, "ground_state": {"method": "r²SCAN+U", "program": "dft", "energy_above_hull_meV_per_atom": 32, "magnetic_order": "antiferromagnetic"}, "notes_on_the_results": {"notes": ["By Löwdin's projections, Co's d orbitals hold 7.22 electrons, and dxy + dx²−y² − (dxz + dyz)/2 − dz² is +0.07, with z along the axis of Vzz. These counts move charge from anions to cations, so they compare only between sites with like neighbours, and to about 0.03 electron. A positive imbalance makes Vzz more positive, but uneven p orbitals, which aren't counted, often outweigh it.", "The remaining notes are on the crystal's structure and ground state.", "The electrons with a U may settle in several states, and this is the lowest that a search found in this cell."]}, "run_times": {"this_property": ["r²SCAN+U single point with electric field gradients (32 atoms, 90 k-points, spin-polarised): 40 s on 16 vCPUs (AMD EPYC).", "r²SCAN+U single point (32 atoms, 90 k-points, spin-polarised): 66 s on 16 vCPUs (AMD EPYC).", "Together these used 28 vCPU-minutes."]}}